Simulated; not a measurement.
{"series": "B2*, on the clean faces of conductors", "what_changes": "the face", "about": "These values are gathered from the members' own records, and the series may have further members that aren't given here. A pair of members is compared in the methods that have both. The methods disagree on it if two put it in opposite orders, each by more than any stated margin, and it's otherwise too close to tell if one is within that margin. Signs are counted likewise. A percentage is null where the mean size is within the margin. Agreement between methods doesn't show that they're right.", "quantities": [{"quantity": "the energy of 2 BH3(g) → B2* + 3 H2(g), in eV", "methods_and_checks": ["Plane-wave PAW DFT. rev-vdW-DF2 made the structures and vibrations, from starts that learned potentials proposed, and r²SCAN+rVV10, optB88-vdW and RPBE are single points on those structures. optB88-vdW is close kin to rev-vdW-DF2, so their agreement shows little, and RPBE has no dispersion, so it binds large fragments too weakly. A star marks what is adsorbed. Each fragment is alone in its cell on a clean face, where a film that grows is crowded and rough. Energies are electronic, with no zero-point energy unless they say so. Against 9 binding energies of H, O and small molecules on Ru, Rh and Ir, derived from measurements, the mean absolute error was 0.33 eV (29% of the mean size) in rev-vdW-DF2, 0.49 (43%) in r²SCAN+rVV10, 0.33 (29%) in optB88-vdW and 0.29 (25%) in RPBE. In rev-vdW-DF2, all of them were too strong. RPBE's error is mostly that of NH₃ and two alkanes, which it binds too weakly or not at all. In rev-vdW-DF2, 7 differences between them of over 0.2 eV (0.61 on average) were 25% off, and 100% had the right sign. So rev-vdW-DF2 missed our pass mark (0.2 eV and 25%, with differences under 50% off and 85% right in sign). Trends between faces are barely tested. No measured case had a halogen, a precursor or a large ligand, or was on Mo or a compound. No measured case had B, Si, P, a bare cluster or a C–C scission, and the error in an energy of formation grows with each atom."], "members": [{"member": "Al₃Sc(111)", "note": "It moves an atom of the slab by 1.56 Å, so it doesn't simply lie on the face as that was cut. It has an atom of B sunk below the slab's outer ones, and lies 0.73 eV in rev-vdW-DF2 under its lowest pose without that. Sites under a face weren't sought, so another face's or fragment's may have been missed.", "rev-vdW-DF2": -1.59, "r²SCAN+rVV10": -1.52, "optB88-vdW": -1.4, "RPBE": -1.08}, {"member": "Al₃Ta(110)", "rev-vdW-DF2": -0.59, "r²SCAN+rVV10": -0.49, "optB88-vdW": -0.37, "RPBE": -0.18}, {"member": "Al₃Ti(110)", "rev-vdW-DF2": -1.43, "r²SCAN+rVV10": -1.39, "optB88-vdW": -1.23, "RPBE": -0.99}, {"member": "C54-TiSi₂(111)", "rev-vdW-DF2": -1.71, "r²SCAN+rVV10": -1.53, "optB88-vdW": -1.45, "RPBE": -1.21}, {"member": "CoAl(110)", "note": "It moves an atom of the slab by 1.26 Å, so it doesn't simply lie on the face as that was cut.", "rev-vdW-DF2": -1.08, "r²SCAN+rVV10": -1.03, "optB88-vdW": -0.82, "RPBE": -0.37}, {"member": "CoSi(100)", "note": "It moves an atom of the slab by 1.51 Å, so it doesn't simply lie on the face as that was cut.", "rev-vdW-DF2": -1.68, "r²SCAN+rVV10": -1.7, "optB88-vdW": -1.43, "RPBE": -1.11}, {"member": "CoSi₂(111)", "rev-vdW-DF2": -1.19, "r²SCAN+rVV10": -1.46, "optB88-vdW": -0.85, "RPBE": -0.87}, {"member": "CsCl-type RuSi(110)", "rev-vdW-DF2": -0.8, "r²SCAN+rVV10": -0.87, "optB88-vdW": -0.49, "RPBE": -0.22}, {"member": "Ir(111)", "rev-vdW-DF2": -2.8, "r²SCAN+rVV10": -3.07, "optB88-vdW": -2.46, "RPBE": -2.26}, {"member": "Ir(211)", "rev-vdW-DF2": -3.24, "r²SCAN+rVV10": -3.53, "optB88-vdW": -2.89, "RPBE": -2.66}, {"member": "IrAl(110)", "rev-vdW-DF2": -1.16, "r²SCAN+rVV10": -1.3, "optB88-vdW": -0.87, "RPBE": -0.62}, {"member": "IrSi(011)", "rev-vdW-DF2": -1.22, "r²SCAN+rVV10": -1.23, "optB88-vdW": -0.92, "RPBE": -0.85}, {"member": "MnP-type RhSi(011)", "rev-vdW-DF2": -0.63, "r²SCAN+rVV10": -0.5, "optB88-vdW": -0.39, "RPBE": -0.23}, {"member": "Mo(110)", "rev-vdW-DF2": -2.24, "r²SCAN+rVV10": -2.36, "optB88-vdW": -2.01, "RPBE": -1.81}, {"member": "Mo(321)", "rev-vdW-DF2": -2.86, "r²SCAN+rVV10": -3.05, "optB88-vdW": -2.5, "RPBE": -2.42}, {"member": "NbSi₂(10-12)", "rev-vdW-DF2": -1.62, "r²SCAN+rVV10": -1.6, "optB88-vdW": -1.36, "RPBE": -1.15}, {"member": "NiAl(110)", "note": "It moves an atom of the slab by 1.19 Å, so it doesn't simply lie on the face as that was cut.", "rev-vdW-DF2": -0.77, "r²SCAN+rVV10": -0.81, "optB88-vdW": -0.54, "RPBE": -0.15}, {"member": "NiSi(111)", "rev-vdW-DF2": -1.26, "r²SCAN+rVV10": -1.38, "optB88-vdW": -0.96, "RPBE": -0.9}, {"member": "NiSi₂(111)", "rev-vdW-DF2": -0.05, "r²SCAN+rVV10": 0.03, "optB88-vdW": 0.09, "RPBE": 0.3}, {"member": "PtSi(011)", "rev-vdW-DF2": 0.04, "r²SCAN+rVV10": 0.11, "optB88-vdW": 0.29, "RPBE": 0.48}, {"member": "Rh(111)", "rev-vdW-DF2": -2.52, "r²SCAN+rVV10": -2.75, "optB88-vdW": -2.19, "RPBE": -1.94}, {"member": "Rh(211)", "rev-vdW-DF2": -3.11, "r²SCAN+rVV10": -3.32, "optB88-vdW": -2.74, "RPBE": -2.55}, {"member": "RhAl(110)", "rev-vdW-DF2": -0.6, "r²SCAN+rVV10": -0.65, "optB88-vdW": -0.38, "RPBE": -0.11}, {"member": "Ru(0001)", "rev-vdW-DF2": -2.46, "r²SCAN+rVV10": -2.63, "optB88-vdW": -2.15, "RPBE": -1.92}, {"member": "Ru(10-15)", "note": "In DFT 1 of its 4 starts didn't stay whole, and the lowest of those became 2 B*, so this minimum may be a high and short-lived one, whose energy is no guide to how strongly the face binds it.", "rev-vdW-DF2": -2.93, "r²SCAN+rVV10": -3.16, "optB88-vdW": -2.55, "RPBE": -2.33}, {"member": "RuAl(100)", "rev-vdW-DF2": 0.01, "r²SCAN+rVV10": 0.14, "optB88-vdW": 0.23, "RPBE": 0.35}, {"member": "TaSi₂(10-12)", "rev-vdW-DF2": -1.63, "r²SCAN+rVV10": -1.64, "optB88-vdW": -1.36, "RPBE": -1.17}, {"member": "tetragonal MoSi₂(112)", "rev-vdW-DF2": -1.08, "r²SCAN+rVV10": -1.05, "optB88-vdW": -0.91, "RPBE": -0.68}, {"member": "tetragonal WSi₂(112)", "rev-vdW-DF2": -1.21, "r²SCAN+rVV10": -1.23, "optB88-vdW": -1.02, "RPBE": -0.81}, {"member": "γ-TiAl(110)", "rev-vdW-DF2": -1.73, "r²SCAN+rVV10": -1.68, "optB88-vdW": -1.52, "RPBE": -1.27}, {"member": "δ-Ni₂Si(100)", "rev-vdW-DF2": -1.07, "r²SCAN+rVV10": -1.16, "optB88-vdW": -0.76, "RPBE": -0.65}, {"member": "θ-CuAl₂(001)", "rev-vdW-DF2": -0.89, "r²SCAN+rVV10": -0.82, "optB88-vdW": -0.83, "RPBE": -0.69}], "agreement": {"margin": 0.05, "all methods but RPBE": {"on_each_member's_sign": {"agree": 29, "disagree": 0, "too_close_to_tell": 3}, "on_each_pair's_order": {"agree": 450, "disagree": 13, "too_close_to_tell": 33}}, "all methods": {"on_each_member's_sign": {"agree": 29, "disagree": 0, "too_close_to_tell": 3}, "on_each_pair's_order": {"agree": 441, "disagree": 22, "too_close_to_tell": 33}}, "r²SCAN+rVV10 against rev-vdW-DF2": {"on_each_member's_sign": {"agree": 29, "disagree": 0, "too_close_to_tell": 3}, "on_each_pair's_order": {"agree": 463, "disagree": 5, "too_close_to_tell": 28}, "mean_difference": -0.0478, "mean_absolute_difference_as_percent_of_the_mean_size": 7.6, "mean_absolute_difference_in_changes_between_members_as_percent_of_their_mean_size": 14.9}, "optB88-vdW against rev-vdW-DF2": {"on_each_member's_sign": {"agree": 29, "disagree": 0, "too_close_to_tell": 3}, "on_each_pair's_order": {"agree": 458, "disagree": 2, "too_close_to_tell": 36}, "mean_difference": 0.261, "mean_absolute_difference_as_percent_of_the_mean_size": 17.7, "mean_absolute_difference_in_changes_between_members_as_percent_of_their_mean_size": 7.9}, "RPBE against rev-vdW-DF2": {"on_each_member's_sign": {"agree": 29, "disagree": 0, "too_close_to_tell": 3}, "on_each_pair's_order": {"agree": 456, "disagree": 5, "too_close_to_tell": 35}, "mean_difference": 0.47, "mean_absolute_difference_as_percent_of_the_mean_size": 31.8, "mean_absolute_difference_in_changes_between_members_as_percent_of_their_mean_size": 11.6}}}]}